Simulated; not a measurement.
{"formula": "La2GeSi3", "space_group": "Imm2", "property": "Bader charges", "method": {"name": "r²SCAN, with Bader's analysis of the density", "program": "our DFT code", "known_error": "In our tests on over 100 crystals, our DFT code's and VASP's mean charges of an element differed by 0.01 e in the median, and by about 0.3 e at most, in perchlorates, where our DFT code's match a calculation with all the electrons."}, "notes": ["Sites are numbered by element in the order of the structure's list, and are given only where an element's atoms differ by 0.05 e or more.", "A Bader charge is not an oxidation state: in a salt it's usually smaller, and in an alloy it also counts how the atoms share the space.", "Our own script averages the atoms' charges, and gives any maximum of the density on a bond between two like atoms of a non-metal or metalloid to those atoms.", "Electrons between the atoms, as in an electride, count as an atom's unless the density has a maximum there."], "values": {"mean_charges_e": {"La": 1.44, "Ge": -0.88, "Si": -0.67}, "charges_of_unlike_sites_e": {"Si1": -0.65, "Si2": -0.65, "Si3": -0.71}, "mean_basin_volumes_Å3": {"La": 22.8, "Ge": 23.4, "Si": 21.8}}, "structure": {"cell": {"a": 4.352, "b": 4.439, "c": 13.902}, "sites": [["La", "2a", 0, 0, 0], ["La", "2b", 0, 0.5, 0.2522], ["Ge", "2a", 0, 0, 0.5855], ["Si", "2a", 0, 0, 0.4129], ["Si", "2b", 0, 0.5, 0.668], ["Si", "2b", 0, 0.5, 0.8358]], "relaxed_in": "r²SCAN", "starting_structure": "a calculated one from the Open Quantum Materials Database"}, "ground_state": {"method": "r²SCAN", "program": "our DFT code", "energy_above_hull_meV_per_atom": 15, "magnetic_order": "none"}, "run_times": {"this_property": ["Our DFT code, r²SCAN single point with Bader charges (6 atoms, 720 k-points): 30 s on 4 vCPUs (AMD EPYC)."]}}